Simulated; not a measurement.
{"formula": "Na4CdTeO6", "space_group": "C2", "property": "refractive index and optical absorption", "method": {"name": "r²SCAN by independent particles, moved to HSE06's gap, without excitons, local fields, phonons or spin–orbit coupling", "program": "dft", "known_error": "In our tests on 54 crystals with direct gaps over 1.2 eV, it missed the refractive index measured below the gap by 3% on average, while Abbe numbers were about a quarter too high, and absorption near the edge was often only half the measured."}, "notes": ["If p, d or f levels of Te form a band edge, spin–orbit coupling mixes them, which can brighten a weak or forbidden transition, though not one that parity forbids, and can shrink the spread between polarisations.", "The onsets share the error of HSE06's gap. In our tests on 31 oxides and halides of Zn, Cd, Ga, In, Ge, Sn or Sb, HSE06's gap was nearly always narrower than the measured one, by 0.55 eV on average.", "The remaining notes are on the crystal's structure and ground state.", "The gap in r²SCAN is typically 20 to 30% too narrow, by our tests."], "structure": {"cell": {"a": 5.687, "b": 9.76, "c": 5.693, "beta": 110.36}, "sites": [["Na", "2a", 0, 0, 0], ["Na", "2a", 0, 0.3248, 0], ["Na", "2a", 0, 0.664, 0], ["Na", "2b", 0, 0.1632, 0.5], ["Cd", "2b", 0, 0.8305, 0.5], ["Te", "2b", 0, 0.496, 0.5], ["O", "4c", 0.2079, 0.6402, 0.715], ["O", "4c", 0.2105, 0.4934, 0.294], ["O", "4c", 0.2177, 0.3562, 0.7159]], "relaxed_in": "r²SCAN", "starting_structure": "a guess, made by putting other elements into another crystal's structure, and relaxing or resizing it with learned potentials"}, "values": {"refractive_index_at_long_wavelengths": 1.76, "electronic_permittivity": 3.1, "refractive_index_at_589_nm": 1.79, "refractive_index_at_589_nm_by_polarisation": {"perpendicular to the ab plane": 1.77, "along b": 1.8, "along a": 1.8}, "birefringence_at_long_wavelengths": 0.035, "birefringence_at_589_nm": 0.038, "abbe_number": 34, "onset_of_direct_absorption_at_1_per_μm_eV": 4.45, "onset_above_band_gap_eV": 0.82, "onset_of_direct_absorption_at_10_per_μm_eV": 4.92, "direct_absorption_at_589_nm_per_μm": 0, "efficiency_of_an_ideal_solar_cell_0.5_μm_thick_by_direct_absorption_percent": 0.1}, "ground_state": {"method": "r²SCAN", "program": "dft", "energy_above_hull_meV_per_atom": 0, "magnetic_order": "none"}, "notes_on_the_results": {"notes": ["Every transition is moved up by 1.05 eV, which makes the least direct gap 3.68 eV, as in HSE06. The band gap in HSE06 is 3.63 eV, and without phonons nothing is absorbed between the two.", "The transition across r²SCAN's least direct gap, at Γ, is weak: its Kane energy 2|p|²/m is 0.08 eV, as a mean over polarisations. The first transition at that point whose mean Kane energy is 1 eV or more lies 0.84 eV higher.", "Direct absorption that is under 1 per μm, but can still matter in a thick piece, begins at the least direct gap of 3.68 eV.", "Some polarisation reaches 1 per μm at 4.39 eV, and at 4.50 eV all of them do, a spread of 0.11 eV. The first polarisation lies at 8° from a and the last at 11° from c, 66° apart.", "Up to 11 eV, the mean ε₂, smoothed by 0.1 eV, has peaks of 1.5 at 6.5 eV, 2.6 at 8.3 eV and 4.5 at 9.9 eV."]}, "run_times": {"this_property": ["HSE06 single point with band energies (12 atoms, 4×4×4 k-mesh, bands at 2 k-points): 19 s on 16 vCPUs (Intel Xeon).", "r²SCAN single point with independent-particle optics (12 atoms, 5×5×5 k-mesh, 88 bands, k·p interpolation between the k-points): 46 s on 4 vCPUs (AMD EPYC).", "r²SCAN single point with independent-particle optics (12 atoms, 5×5×5 k-mesh, 1 k-point for the optics, 19 empty bands): 15 s on 4 vCPUs (AMD EPYC).", "Together these used 9.1 vCPU-minutes."]}}